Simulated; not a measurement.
{"conductor": "NiSi (MnP type)", "space_group": "Pnma", "boundary": "(311) twin boundary", "disorientation_deg": 61, "series": ["The resistance of grain boundaries in NiSi (MnP type): twins by 180° about the boundary's normal", "The resistance of the (311) twin boundary in MnP type conductors"], "method": "Landauer transmission at zero bias between two semi-infinite perfect crystals, from plane-wave PAW DFT in our DFT code, in r²SCAN, PBEsol and LAK (the meta-GGA of Lebeda, Aschebrock and Kümmel), all on one structure. The junction's potential comes from a slab of 302 atoms, with about 15 Å or more of each crystal, k-points that span 57 Å or more, Fermi–Dirac occupations at 300 K and no search for lower electronic states. Each crystal's potential comes from a bulk run of its own. The plane waves fade out smoothly around 480 eV in r²SCAN, 360 eV in PBEsol and 570 eV in LAK. The conductance per area, G, is averaged over the electrons' energies at 300 K, with the atoms at rest, and is summed over 334 inequivalent k-points in r²SCAN, which the program refined. With G₁ and G₂ the perfect crystals' ballistic conductances, the specific resistance is 1/G − (1/G₁ + 1/G₂)/2, a formula that takes the arriving electrons' directions to be randomised. 1 fΩ m² is 10⁻¹⁵ Ω m². In r²SCAN, PBEsol and LAK we left out the program's second self-consistent run, at 300 K and on refined k-points.", "structure_found_by": "The clean boundary is flat, ordered and at 0 K. 3,212 trials on interatomic potentials, ranked by the learned potential PET-MAD, proposed its forms, at the crystal's own composition. r²SCAN relaxed the best in a periodic bicrystal, whose boundaries are about 13 Å apart, and this is the lowest that ended soundly, or the simplest that ties with it. It was then set between two perfect crystals at r²SCAN's lattice, which were held at the offset of that bicrystal's grains, and r²SCAN relaxed the 26 Å between them again, in a slab with about 7 Å or more of each.", "tests": "On 15 ordered grain boundaries in 11 conductors, 25 Å of each crystal in the slab changed the resistance by at most 0.5%. Relaxing a region about 10 Å thicker around each of those boundaries changed its resistance by at most 2%. As a second code, SIESTA with TBtrans repeated 200 of our smaller ordered boundaries in PBEsol, on the same structures and by the same formula. Of those, 95 had a guest, and 183 were drawn at random. It gave no result on 2 more. Our DFT code's whole resistance differed from SIESTA's by a median 1.3%, and by at most 20%.", "lab_check": "We found no usable measurement of the resistance of a boundary or fault in such a compound. On elemental metals' clean boundaries this method missed its lab check, as in earlier studies, since real polycrystals resisted up to several times as much.", "results": {"r²SCAN": {"specific_resistance_fOhm_m2": 1.91, "conductance_per_fOhm_m2": 0.2858, "perfect_crystal's_ballistic_conductance_per_fOhm_m2": 0.631, "percent_of_channels_reflected": 54.7, "program's_estimate_of_the_k_sum's_error_in_the_conductance_percent": 0.7}, "PBEsol": {"specific_resistance_fOhm_m2": 1.86, "conductance_per_fOhm_m2": 0.2916, "perfect_crystal's_ballistic_conductance_per_fOhm_m2": 0.638, "percent_of_channels_reflected": 54.3, "program's_estimate_of_the_k_sum's_error_in_the_conductance_percent": 0.7}, "LAK": {"specific_resistance_fOhm_m2": 1.97, "conductance_per_fOhm_m2": 0.2799, "perfect_crystal's_ballistic_conductance_per_fOhm_m2": 0.624, "percent_of_channels_reflected": 55.2, "program's_estimate_of_the_k_sum's_error_in_the_conductance_percent": 0.7}}, "range_across_methods_as_percent_of_their_mean": 5.7, "resistivity_that_one_such_boundary_across_a_line_every_10_nm_would_add_uOhm_cm": {"r²SCAN": 19.1, "PBEsol": 18.6, "LAK": 19.7}, "copper_calculated_likewise": {"boundary": "Σ5 (210)[001] symmetric tilt boundary", "specific_resistance_fOhm_m2": {"r²SCAN": 0.142, "PBEsol": 0.14, "LAK": 0.146}, "this_boundary's_over_that": {"r²SCAN": 13, "PBEsol": 13, "LAK": 13}}, "the_boundary": {"about": "In r²SCAN, for the clean boundary in the periodic bicrystal. A bond joins unlike atoms within 2.94 Å. An atom is disturbed if its neighbours lie, as a root mean square, over a tenth of the shortest bond from their places in either grain.", "lattice_constants_A": [5.111, 3.345, 5.569], "energy_J_m2": 1.033, "excess_volume_A3_per_A2": 0.26, "repeat's_area_A2": 65.0, "the_boundary's_plane_is": "no mirror or glide plane", "disturbed_atoms_per_nm2": 47.7, "net_bonds_missing_per_nm2": 6.2, "shortest_distances_A": {"bicrystal": {"Ni–Ni": 2.4, "Ni–Si": 2.17, "Si–Si": 2.42}, "bulk": {"Ni–Ni": 2.64, "Ni–Si": 2.26, "Si–Si": 2.65}}}, "its_electrons": {"method": "r²SCAN", "percent_reflected_at_0.15_eV_below_the_Fermi_level_at_it_and_0.15_eV_above": [55, 55, 55], "least_and_most_Bader_charge_e": {"between_the_crystals": {"Ni": [-0.9, -0.37], "Si": [0.41, 0.67]}, "in_the_lower_crystal": {"Si": 0.52, "Ni": -0.53}}}, "structure": {"repeat_in_the_plane_A": [[6.4961, 0.0, 0.0], [-1.33, 10.0057, 0.0]], "lower_crystal": {"fills_the_heights_below_A": 0.605, "vectors_A": [[6.4961, 0.0, 0.0], [-1.33, 10.0057, 0.0], [1.7221, 2.465, 1.4646]], "atoms_A": [["Ni", 1.965, 3.984, 4.211], ["Ni", 5.213, 2.718, 6.34], ["Ni", 4.63, 1.714, 8.716], ["Ni", 1.382, 2.98, 6.587], ["Si", 4.856, 2.044, 4.076], ["Si", 3.33, 4.138, 6.166], ["Si", 1.739, 3.654, 8.851], ["Si", 3.265, 1.56, 6.761]]}, "atoms_between_A": [["Ni", -0.339, 3.126, 0.735], ["Si", 1.541, 1.706, 0.907], ["Si", 0.079, 7.121, 1.134], ["Ni", 3.687, 9.064, 1.284], ["Ni", -0.147, 9.403, 1.394], ["Si", 4.792, 1.338, 1.533], ["Si", 3.328, 6.746, 1.764], ["Ni", 5.211, 5.328, 1.947], ["Ni", 1.379, 5.592, 2.185], ["Si", 3.262, 4.17, 2.365], ["Si", 1.8, 9.588, 2.608], ["Ni", 0.245, 1.523, 2.759], ["Ni", 2.906, 1.86, 2.87], ["Si", 0.014, 3.802, 2.998], ["Si", 5.042, 9.216, 3.234], ["Ni", 0.428, 7.79, 3.401], ["Ni", 3.093, 8.051, 3.649], ["Si", 4.975, 6.637, 3.821], ["Si", 4.856, 2.044, 4.091], ["Ni", 1.966, 3.981, 4.21], ["Ni", 4.625, 4.323, 4.323], ["Si", 1.728, 6.259, 4.445], ["Si", 1.608, 1.681, 4.726], ["Ni", 3.483, 0.26, 4.877], ["Ni", 6.156, 0.516, 5.13], ["Si", 0.204, 9.095, 5.278], ["Si", 0.083, 4.488, 5.544], ["Ni", 3.674, 6.443, 5.662], ["Ni", -0.16, 6.771, 5.772], ["Si", 3.448, 8.723, 5.901], ["Si", 3.329, 4.128, 6.168], ["Ni", 5.213, 2.713, 6.366], ["Ni", 1.387, 2.978, 6.624], ["Si", 3.263, 1.56, 6.793], ["Si", 1.786, 6.96, 6.986], ["Ni", -1.11, 8.904, 7.103], ["Ni", 1.57, 9.253, 7.213], ["Si", 0.016, 1.181, 7.409], ["Si", 5.041, 6.568, 7.613], ["Ni", 0.431, 5.159, 7.791], ["Ni", 3.077, 5.426, 8.046], ["Si", 4.95, 4.022, 8.256], ["Si", 3.504, 9.437, 8.458], ["Ni", 1.97, 1.395, 8.644], ["Ni", 4.598, 1.72, 8.761], ["Si", 1.734, 3.666, 8.936], ["Si", 0.263, 9.04, 9.016], ["Ni", 2.147, 7.626, 9.227], ["Ni", 4.824, 7.887, 9.463], ["Si", 0.201, 6.47, 9.669], ["Si", 0.071, 1.925, 9.922], ["Ni", 3.69, 3.821, 10.159], ["Ni", -0.165, 4.17, 10.178], ["Si", 3.418, 6.101, 10.305], ["Ni", 5.234, 0.158, 10.632], ["Si", 3.335, 1.571, 10.783], ["Ni", 1.335, 0.334, 10.846], ["Si", 1.925, 9.008, 11.046], ["Ni", 5.399, 6.255, 11.512], ["Si", 1.724, 4.314, 11.507], ["Ni", 1.525, 6.65, 11.634], ["Si", 5.226, 8.516, 11.651], ["Si", 5.165, 3.935, 12.084], ["Ni", 3.161, 2.972, 12.698], ["Si", 3.475, 6.841, 12.767], ["Ni", 3.357, 9.194, 12.799], ["Si", 0.095, 0.67, 12.824], ["Ni", 0.61, 8.983, 12.878], ["Ni", 0.482, 2.918, 13.205], ["Si", 3.388, 0.877, 13.512], ["Si", 0.237, 6.507, 13.552], ["Ni", 2.094, 5.096, 13.678], ["Ni", 4.752, 5.394, 13.808], ["Si", 4.98, 2.931, 14.384], ["Ni", 1.459, 0.808, 14.731], ["Si", 3.528, 8.24, 14.732], ["Ni", 5.337, 0.593, 14.834], ["Si", 1.843, 3.156, 14.999], ["Si", 0.377, 8.497, 15.083], ["Ni", 0.039, 4.673, 15.314], ["Ni", 3.71, 4.317, 15.696], ["Si", 1.943, 5.912, 15.764], ["Si", 3.367, 0.351, 16.046], ["Si", 5.115, 6.17, 16.283], ["Ni", 4.937, 8.482, 16.355], ["Ni", 2.195, 8.082, 16.471], ["Si", 0.131, 0.806, 16.699], ["Ni", 4.739, 2.173, 16.79], ["Ni", 2.101, 1.966, 17.022], ["Si", 0.203, 3.366, 17.169], ["Si", 0.257, 7.924, 17.614], ["Ni", 3.204, 6.003, 17.669], ["Ni", 0.537, 5.66, 17.722], ["Si", 3.445, 3.721, 17.879], ["Si", 3.545, 8.332, 18.264], ["Ni", 1.675, 9.746, 18.34], ["Ni", -1.003, 9.498, 18.615], ["Si", 4.946, 0.923, 18.718], ["Si", 5.079, 5.488, 18.948], ["Ni", 1.479, 3.551, 19.071], ["Ni", 5.326, 3.22, 19.184], ["Si", 1.703, 1.288, 19.323], ["Si", 1.808, 5.848, 19.599], ["Ni", -0.081, 7.254, 19.814], ["Ni", 3.763, 6.979, 20.064], ["Si", 1.868, 8.427, 20.238], ["Si", 3.367, 3.03, 20.413], ["Ni", 6.255, 1.094, 20.566], ["Ni", 3.582, 0.749, 20.683], ["Si", 5.127, 8.808, 20.849], ["Si", 0.115, 3.396, 21.043], ["Ni", 4.724, 4.808, 21.245], ["Ni", 2.063, 4.548, 21.486], ["Si", 0.178, 5.953, 21.679], ["Si", 1.639, 0.558, 21.904], ["Ni", 3.183, 8.62, 22.068], ["Ni", 0.522, 8.282, 22.179], ["Si", 3.423, 6.333, 22.311], ["Si", 4.89, 0.928, 22.524], ["Ni", 3.009, 2.35, 22.696], ["Ni", 0.342, 2.093, 22.942], ["Si", 4.956, 3.505, 23.125], ["Si", 5.074, 8.103, 23.387], ["Ni", 1.473, 6.154, 23.518], ["Ni", 5.309, 5.819, 23.625], ["Si", 1.711, 3.874, 23.758], ["Si", 1.827, 8.474, 24.015], ["Ni", -0.048, 9.9, 24.177], ["Ni", 3.778, 9.637, 24.425], ["Si", 3.231, 1.052, 24.592], ["Si", 3.358, 5.635, 24.845], ["Ni", -0.242, 3.698, 24.969], ["Ni", 3.593, 3.355, 25.081], ["Si", -0.018, 1.422, 25.221], ["Si", 0.109, 6.011, 25.472], ["Ni", 4.722, 7.429, 25.636], ["Ni", 2.06, 7.169, 25.895], ["Si", 0.175, 8.589, 26.064]], "upper_crystal": {"fills_the_heights_above_A": 26.184, "vectors_A": [[-6.4961, 0.0, 0.0], [1.33, -10.0057, 0.0], [-1.7221, -2.465, 1.4646]], "atoms_A": [["Ni", 3.201, 6.022, 17.653], ["Ni", -0.047, 7.287, 19.782], ["Ni", 0.536, 8.291, 22.158], ["Ni", 3.785, 7.026, 20.029], ["Si", 0.31, 7.961, 17.518], ["Si", 1.836, 5.868, 19.608], ["Si", 3.427, 6.352, 22.293], ["Si", 1.901, 8.445, 20.203]]}}, "run_times": ["r²SCAN relaxation between two leads, in our DFT code (214 atoms): 306 s on 32 vCPUs (AMD EPYC).", "r²SCAN transmission in our DFT code (302 atoms): 333 s on one H100.", "PBEsol transmission in our DFT code (302 atoms): 231 s on one H100.", "LAK transmission in our DFT code (302 atoms): 382 s on one H100."]}